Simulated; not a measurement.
{"material": "amorphous Al₀.₈Ga₀.₂O₁.₅ on Si", "family": "amorphous insulators on silicon, germanium and other cubic channels", "design": {"channel": "Si", "host": "Al", "guest": "Ga", "share": 0.2, "nitrogen": 0}, "what": "one periodic stack of amorphous Al₀.₈Ga₀.₂O₁.₅ and Si(001), with two interfaces", "formula": "Al43Ga11O97Si88", "method": "A stack is periodic, with two abrupt interfaces on Si(001), and has no native oxide, interlayer, hydrogen or fixed charge. The insulator has just enough extra anions to take the electrons of the faces' cut bonds. The insulator was melted and quenched between the faces by the learned potential PET-MAD, with every mass set to 25 u, under restraints that keep the channel whole, its back bonds free of anions, the anions apart and the film unpolarised. Then r²SCAN relaxed it for up to about eight steps at one k-point, with the channel's inner planes held, and lined up the two sides by the potentials at their atoms. The insulator's edges are medians over 6 cells of the glass alone, which PET-MAD quenched and r²SCAN relaxed. They are from PBE0 with 1/ε∞ of exact exchange, in one snapshot of PET-MAD's zero-point and 300 K vibrations. The channel's edges are HSE06's at r²SCAN's lattice, with the valence edge raised as spin–orbit coupling raises r²SCAN's. The code is our DFT code, but for the channel's lattice and spin–orbit shift and the glass's ε∞, which are VASP's.", "check_against_measurements": {"summary": "This method failed its check, against internal photoemission from one group on 12 channels and photoemission from seven groups on silicon. Between channels, a change in the insulator's conduction edge over the channel's valence edge was 0.68 eV off (root mean square), where 0.5 was allowed and predicting no change gives 0.70. A change of insulator was 0.69 eV off for electrons, against 0.64, and 0.87 for holes, against 0.92. Without silica, both were about twice as far off as predicting no change. Against internal photoemission, the conduction edges of insulators other than silica lay 0.5 eV too low on silicon, on average, and 0.5 eV too high on germanium. Barriers for holes were 0.7 eV too high on average, and Al₂O₃'s and HfO₂'s on silicon 0.9 to 2.3 eV too high. Nine of the alloy channels weren't compared, SiGe among them. The channel's gap, which the barrier for electrons subtracts, is unchecked, as are the density, the permittivity and the bonds.", "properties": {}}, "caveats": ["The potential feels no long-range field, and it sets where the ions near the interface end up, and so the interface's dipole. Melting eight pairs again in r²SCAN moved their mean barriers by up to 0.7 eV, and the standard errors leave that out.", "A stack has a gap if r²SCAN gives it over 0.3 eV at its one k-point. The others are averaged in, and the mean is unsound if they are the majority.", "By our own rule, a cell is partly crystallised if its cations' strongest Bragg peak is over half a perfect crystal's. Glassy ones have 0.15 to 0.4 of it, and some lie between.", "The hybrid's gaps of these glasses can miss those of real films by about 2 eV either way. Silica's is 9.9 eV against a measured 8.9 (Afanas'ev and Stesmans, 2000)."], "why_null": "On silicon, melts by this potential put the conduction edges of Al₂O₃, AlN and ZrO₂ 0.9 to 1.7 eV below those from internal photoemission, so such melts' barriers are left null where the cations are mostly Al or mostly Zr.", "against_photoemission": "This very pair wasn't compared. In the check's Al₂O₃ on Si, the insulator's conduction edge over the channel's valence edge is 1.37 eV below the median of 4 series of measurements (whose values span 0.6 eV), and the barrier for holes is 1.87 eV above the median of 6 series of measurements (whose values span 1.0 eV). This design may miss by another amount.", "this_stack": {"electron_barrier_ev": null, "hole_barrier_ev": null, "r2scan_gap_at_one_k_point_ev": 0.501}, "mean_of_all_stacks": {"electron_barrier_ev": null, "hole_barrier_ev": null, "percent_with_a_gap": 70.0}, "partly_crystallised": false, "strongest_bragg_peak_of_the_cations": 0.249, "mean_atom_of_the_channel_faces": {"bonds_to_insulator_anions": 2.0, "bonds_to_insulator_cations": 0.0, "bonds_along_the_face": 0.0, "share_with_under_four_bonds": 0.0}, "largest_force_left_ev_angstrom": 0.079, "quench_ps": 13.8, "structure_from_learned_potential": {"lattice_angstrom": [[10.88, 0.0, 0.0], [0.0, 10.88, 0.0], [0.0, 0.0, 31.785]], "sites_fractional": [["Si", 0.9754, 0.9811, 0.4267], ["Si", 0.2676, 0.2688, 0.4297], ["Si", 0.0177, 0.5308, 0.4309], ["Si", 0.2332, 0.7303, 0.432], ["Si", 0.5238, 0.0132, 0.4281], ["Si", 0.7345, 0.2154, 0.4261], ["Si", 0.4893, 0.4623, 0.4296], ["Si", 0.7657, 0.778, 0.429], ["Si", 0.1227, 0.3793, 0.3882], ["Si", 0.3738, 0.1222, 0.3878], ["Si", 0.1259, 0.8715, 0.3874], ["Si", 0.38, 0.6204, 0.3901], ["Si", 0.6282, 0.364, 0.3846], ["Si", 0.8739, 0.1174, 0.3817], ["Si", 0.6275, 0.8771, 0.3831], ["Si", 0.8726, 0.6292, 0.3875], ["Si", 0.0011, 0.2525, 0.3436], ["Si", 0.2492, 0.9981, 0.3442], ["Si", 0.9993, 0.7505, 0.3431], ["Si", 0.2516, 0.5008, 0.3442], ["Si", 0.4976, 0.2454, 0.3424], ["Si", 0.7487, 0.9984, 0.3395], ["Si", 0.4979, 0.7471, 0.3441], ["Si", 0.7505, 0.4996, 0.344], ["Si", 0.125, 0.125, 0.2995], ["Si", 0.375, 0.375, 0.2995], ["Si", 0.125, 0.625, 0.2995], ["Si", 0.375, 0.875, 0.2995], ["Si", 0.625, 0.125, 0.2995], ["Si", 0.875, 0.375, 0.2995], ["Si", 0.625, 0.625, 0.2995], ["Si", 0.875, 0.875, 0.2995], ["Si", 0.0, 0.0, 0.2567], ["Si", 0.25, 0.25, 0.2567], ["Si", 0.0, 0.5, 0.2567], ["Si", 0.25, 0.75, 0.2567], ["Si", 0.5, 0.0, 0.2567], ["Si", 0.75, 0.25, 0.2567], ["Si", 0.5, 0.5, 0.2567], ["Si", 0.75, 0.75, 0.2567], ["Si", 0.125, 0.375, 0.2139], ["Si", 0.375, 0.125, 0.2139], ["Si", 0.125, 0.875, 0.2139], ["Si", 0.375, 0.625, 0.2139], ["Si", 0.625, 0.375, 0.2139], ["Si", 0.875, 0.125, 0.2139], ["Si", 0.625, 0.875, 0.2139], ["Si", 0.875, 0.625, 0.2139], ["Si", 0.0, 0.25, 0.1711], ["Si", 0.25, 0.0, 0.1711], ["Si", 0.0, 0.75, 0.1711], ["Si", 0.25, 0.5, 0.1711], ["Si", 0.5, 0.25, 0.1711], ["Si", 0.75, 0.0, 0.1711], ["Si", 0.5, 0.75, 0.1711], ["Si", 0.75, 0.5, 0.1711], ["Si", 0.125, 0.125, 0.1284], ["Si", 0.375, 0.375, 0.1284], ["Si", 0.125, 0.625, 0.1284], ["Si", 0.375, 0.875, 0.1284], ["Si", 0.625, 0.125, 0.1284], ["Si", 0.875, 0.375, 0.1284], ["Si", 0.625, 0.625, 0.1284], ["Si", 0.875, 0.875, 0.1284], ["Si", 0.9957, 0.0074, 0.0845], ["Si", 0.2454, 0.2531, 0.0887], ["Si", 0.9939, 0.5047, 0.0845], ["Si", 0.2493, 0.7544, 0.0848], ["Si", 0.5031, 0.9982, 0.0849], ["Si", 0.751, 0.2516, 0.0833], ["Si", 0.4982, 0.5062, 0.0859], ["Si", 0.7533, 0.7488, 0.084], ["Si", 0.1198, 0.3744, 0.0457], ["Si", 0.3721, 0.1311, 0.0483], ["Si", 0.1288, 0.8872, 0.0434], ["Si", 0.3799, 0.6373, 0.0414], ["Si", 0.6281, 0.3871, 0.0435], ["Si", 0.8761, 0.133, 0.0369], ["Si", 0.6364, 0.8807, 0.0407], ["Si", 0.8761, 0.6261, 0.0371], ["Si", 0.0228, 0.2454, 0.9951], ["Si", 0.2315, 0.0397, 0.0023], ["Si", 0.9967, 0.776, 0.0001], ["Si", 0.2721, 0.476, 0.0093], ["Si", 0.479, 0.274, 0.0087], ["Si", 0.7842, 0.9774, 0.9938], ["Si", 0.5265, 0.7458, 0.9976], ["Si", 0.7199, 0.5252, 0.9937], ["Ga", 0.6671, 0.6517, 0.8697], ["O", 0.0614, 0.54, 0.8989], ["O", 0.8674, 0.9506, 0.6849], ["Al", 0.3554, 0.7708, 0.7089], ["Al", 0.7378, 0.3938, 0.9006], ["O", 0.5191, 0.2595, 0.5408], ["Al", 0.637, 0.7322, 0.7444], ["Al", 0.3112, 0.5051, 0.8011], ["O", 0.5163, 0.4812, 0.5608], ["Al", 0.3032, 0.2207, 0.7507], ["O", 0.2717, 0.0597, 0.624], ["Al", 0.7575, 0.9782, 0.5735], ["O", 0.6459, 0.1296, 0.6913], ["O", 0.7519, 0.396, 0.5321], ["Al", 0.7944, 0.818, 0.6635], ["Al", 0.9725, 0.0398, 0.6562], ["O", 0.8755, 0.8756, 0.4408], ["O", 0.0973, 0.068, 0.6914], ["Al", 0.1402, 0.7021, 0.5697], ["O", 0.9874, 0.6693, 0.8209], ["O", 0.0161, 0.0518, 0.4684], ["O", 0.8169, 0.6858, 0.8846], ["O", 0.3404, 0.669, 0.823], ["Al", 0.3786, 0.7275, 0.8729], ["O", 0.3265, 0.8369, 0.7569], ["Ga", 0.103, 0.3812, 0.5771], ["O", 0.502, 0.6996, 0.7167], ["O", 0.1247, 0.1369, 0.9877], ["Al", 0.043, 0.9339, 0.5614], ["Al", 0.9219, 0.3312, 0.8268], ["Al", 0.0616, 0.3676, 0.9054], ["O", 0.7443, 0.0129, 0.9467], ["O", 0.8103, 0.2626, 0.4664], ["O", 0.8738, 0.4304, 0.8701], ["Al", 0.1913, 0.9518, 0.7317], ["Al", 0.4427, 0.1397, 0.8179], ["O", 0.1026, 0.5366, 0.6615], ["O", 0.8995, 0.9955, 0.5542], ["Ga", 0.557, 0.6446, 0.5748], ["O", 0.1287, 0.0731, 0.5467], ["O", 0.7648, 0.849, 0.6092], ["O", 0.2192, 0.3223, 0.9053], ["Ga", 0.0153, 0.8429, 0.8062], ["Ga", 0.5454, 0.092, 0.5468], ["Al", 0.4731, 0.5959, 0.6722], ["Al", 0.4082, 0.3526, 0.6676], ["O", 0.6876, 0.2387, 0.9029], ["O", 0.1855, 0.587, 0.7755], ["O", 0.3018, 0.2613, 0.6955], ["O", 0.0146, 0.3045, 0.5285], ["O", 0.6925, 0.7512, 0.4729], ["O", 0.7104, 0.0646, 0.7631], ["O", 0.3587, 0.4627, 0.6302], ["Ga", 0.2736, 0.121, 0.569], ["O", 0.8695, 0.159, 0.6448], ["O", 0.6501, 0.0861, 0.5957], ["O", 0.2171, 0.5002, 0.9612], ["O", 0.0972, 0.8279, 0.7552], ["Al", 0.4943, 0.4109, 0.8501], ["Al", 0.0233, 0.5771, 0.7755], ["O", 0.3765, 0.3775, 0.994], ["Al", 0.8518, 0.714, 0.5933], ["Al", 0.9339, 0.5911, 0.8685], ["Al", 0.1592, 0.6267, 0.9329], ["O", 0.7374, 0.6106, 0.576], ["O", 0.2175, 0.7439, 0.6172], ["O", 0.4503, 0.9779, 0.8207], ["Al", 0.292, 0.9692, 0.8427], ["O", 0.9477, 0.4864, 0.4728], ["Al", 0.4252, 0.3584, 0.5844], ["O", 0.8862, 0.4246, 0.6869], ["O", 0.9359, 0.6128, 0.7316], ["O", 0.0649, 0.3078, 0.8506], ["O", 0.3185, 0.6376, 0.681], ["Ga", 0.0828, 0.1671, 0.5012], ["Al", 0.9626, 0.5713, 0.6786], ["Al", 0.6231, 0.1936, 0.7435], ["O", 0.4696, 0.1932, 0.7644], ["O", 0.6825, 0.3423, 0.749], ["O", 0.7534, 0.4639, 0.9489], ["O", 0.989, 0.3088, 0.9498], ["O", 0.6901, 0.8406, 0.706], ["O", 0.6252, 0.1198, 0.4431], ["Al", 0.7338, 0.9998, 0.7125], ["O", 0.8896, 0.8723, 0.9858], ["Al", 0.2282, 0.29, 0.8464], ["Al", 0.3199, 0.4494, 0.9142], ["O", 0.3901, 0.0162, 0.5442], ["O", 0.4894, 0.7657, 0.5365], ["Al", 0.2096, 0.9017, 0.6339], ["O", 0.4955, 0.4498, 0.7005], ["Al", 0.3423, 0.8636, 0.519], ["O", 0.2924, 0.7896, 0.4735], ["O", 0.221, 0.2167, 0.4743], ["O", 0.2405, 0.0793, 0.7598], ["Al", 0.6798, 0.0715, 0.9025], ["Al", 0.5915, 0.3952, 0.5193], ["Al", 0.5715, 0.4627, 0.7499], ["O", 0.9865, 0.7526, 0.5672], ["O", 0.2678, 0.89, 0.685], ["O", 0.5427, 0.761, 0.8684], ["O", 0.5433, 0.6653, 0.6304], ["O", 0.3406, 0.8812, 0.8869], ["O", 0.1774, 0.8618, 0.8289], ["O", 0.2902, 0.1346, 0.8429], ["O", 0.0551, 0.9431, 0.6199], ["O", 0.4765, 0.4707, 0.7939], ["O", 0.1265, 0.6284, 0.4452], ["Al", 0.5823, 0.8874, 0.8314], ["Al", 0.7803, 0.4521, 0.583], ["O", 0.9361, 0.4363, 0.7844], ["O", 0.2604, 0.3348, 0.7883], ["Al", 0.4196, 0.9478, 0.9312], ["O", 0.5259, 0.2099, 0.967], ["O", 0.6912, 0.0004, 0.8515], ["O", 0.5094, 0.2496, 0.8494], ["O", 0.4908, 0.2698, 0.6296], ["O", 0.3746, 0.3698, 0.4404], ["O", 0.6525, 0.9644, 0.5306], ["Al", 0.5191, 0.2344, 0.9129], ["O", 0.1735, 0.5436, 0.5778], ["O", 0.4868, 0.9339, 0.4709], ["O", 0.6456, 0.7976, 0.7929], ["O", 0.5143, 0.0626, 0.9067], ["O", 0.4827, 0.8204, 0.9562], ["Al", 0.2319, 0.5827, 0.6361], ["O", 0.6893, 0.5751, 0.7461], ["O", 0.62, 0.635, 0.9822], ["O", 0.3084, 0.6255, 0.9082], ["O", 0.2775, 0.292, 0.5714], ["O", 0.8745, 0.6832, 0.6498], ["O", 0.1935, 0.8427, 0.5459], ["O", 0.3252, 0.4389, 0.8526], ["O", 0.6368, 0.487, 0.8643], ["O", 0.7324, 0.3521, 0.6231], ["O", 0.8246, 0.213, 0.821], ["Al", 0.7963, 0.0616, 0.8124], ["Al", 0.2333, 0.7498, 0.7892], ["Ga", 0.8225, 0.4608, 0.7396], ["Ga", 0.6581, 0.2061, 0.636], ["Ga", 0.9155, 0.3203, 0.6406], ["O", 0.9134, 0.9621, 0.8098], ["O", 0.9379, 0.4394, 0.5959], ["O", 0.3006, 0.0036, 0.9599], ["O", 0.4698, 0.3914, 0.9099], ["Al", 0.8837, 0.3646, 0.4995], ["O", 0.5623, 0.4747, 0.4739], ["Al", 0.5921, 0.843, 0.5001], ["O", 0.0899, 0.2804, 0.6288], ["O", 0.0759, 0.7324, 0.9591], ["Ga", 0.1914, 0.176, 0.6591]]}, "structure_after_r2scan": {"lattice_angstrom": [[10.88, 0.0, 0.0], [0.0, 10.88, 0.0], [0.0, 0.0, 31.785]], "sites_fractional": [["Si", 0.9761, 0.9772, 0.426], ["Si", 0.2677, 0.2674, 0.4292], ["Si", 0.018, 0.5276, 0.4296], ["Si", 0.2322, 0.7257, 0.4306], ["Si", 0.5215, 0.0114, 0.4275], ["Si", 0.7321, 0.2111, 0.4259], ["Si", 0.4878, 0.4604, 0.4284], ["Si", 0.7672, 0.7757, 0.4275], ["Si", 0.1222, 0.3763, 0.3881], ["Si", 0.3719, 0.1203, 0.3879], ["Si", 0.1263, 0.8692, 0.3873], ["Si", 0.38, 0.6185, 0.3899], ["Si", 0.6279, 0.362, 0.3848], ["Si", 0.8735, 0.1152, 0.3822], ["Si", 0.6266, 0.8753, 0.3832], ["Si", 0.8725, 0.6264, 0.3869], ["Si", 0.9998, 0.2509, 0.3433], ["Si", 0.2482, 0.9967, 0.3436], ["Si", 0.9985, 0.7496, 0.3427], ["Si", 0.2509, 0.4992, 0.3439], ["Si", 0.4971, 0.2439, 0.3423], ["Si", 0.7479, 0.9976, 0.3395], ["Si", 0.497, 0.7461, 0.3436], ["Si", 0.7495, 0.4978, 0.3436], ["Si", 0.125, 0.125, 0.2995], ["Si", 0.375, 0.375, 0.2995], ["Si", 0.125, 0.625, 0.2995], ["Si", 0.375, 0.875, 0.2995], ["Si", 0.625, 0.125, 0.2995], ["Si", 0.875, 0.375, 0.2995], ["Si", 0.625, 0.625, 0.2995], ["Si", 0.875, 0.875, 0.2995], ["Si", 0.0, 0.0, 0.2567], ["Si", 0.25, 0.25, 0.2567], ["Si", 0.0, 0.5, 0.2567], ["Si", 0.25, 0.75, 0.2567], ["Si", 0.5, 0.0, 0.2567], ["Si", 0.75, 0.25, 0.2567], ["Si", 0.5, 0.5, 0.2567], ["Si", 0.75, 0.75, 0.2567], ["Si", 0.125, 0.375, 0.2139], ["Si", 0.375, 0.125, 0.2139], ["Si", 0.125, 0.875, 0.2139], ["Si", 0.375, 0.625, 0.2139], ["Si", 0.625, 0.375, 0.2139], ["Si", 0.875, 0.125, 0.2139], ["Si", 0.625, 0.875, 0.2139], ["Si", 0.875, 0.625, 0.2139], ["Si", 0.0, 0.25, 0.1711], ["Si", 0.25, 0.0, 0.1711], ["Si", 0.0, 0.75, 0.1711], ["Si", 0.25, 0.5, 0.1711], ["Si", 0.5, 0.25, 0.1711], ["Si", 0.75, 0.0, 0.1711], ["Si", 0.5, 0.75, 0.1711], ["Si", 0.75, 0.5, 0.1711], ["Si", 0.125, 0.125, 0.1284], ["Si", 0.375, 0.375, 0.1284], ["Si", 0.125, 0.625, 0.1284], ["Si", 0.375, 0.875, 0.1284], ["Si", 0.625, 0.125, 0.1284], ["Si", 0.875, 0.375, 0.1284], ["Si", 0.625, 0.625, 0.1284], ["Si", 0.875, 0.875, 0.1284], ["Si", 0.9964, 0.0063, 0.0843], ["Si", 0.2461, 0.2516, 0.0887], ["Si", 0.994, 0.5036, 0.0845], ["Si", 0.2498, 0.7536, 0.0847], ["Si", 0.5031, 0.9977, 0.0848], ["Si", 0.7508, 0.2515, 0.0832], ["Si", 0.4986, 0.5053, 0.0855], ["Si", 0.7529, 0.7483, 0.0837], ["Si", 0.1183, 0.3713, 0.0456], ["Si", 0.3714, 0.1289, 0.0477], ["Si", 0.1289, 0.885, 0.043], ["Si", 0.3785, 0.6351, 0.0405], ["Si", 0.6269, 0.385, 0.0426], ["Si", 0.8743, 0.1306, 0.0366], ["Si", 0.6342, 0.8788, 0.04], ["Si", 0.8753, 0.6245, 0.0366], ["Si", 0.0226, 0.2404, 0.9954], ["Si", 0.2308, 0.037, 0.0021], ["Si", 0.9957, 0.7742, 0.0001], ["Si", 0.2709, 0.472, 0.0094], ["Si", 0.4773, 0.2719, 0.0082], ["Si", 0.7833, 0.9737, 0.9939], ["Si", 0.5262, 0.7419, 0.9969], ["Si", 0.7195, 0.5238, 0.9937], ["Ga", 0.6636, 0.6464, 0.8789], ["O", 0.0595, 0.5341, 0.8986], ["O", 0.8652, 0.948, 0.6823], ["Al", 0.3544, 0.7658, 0.7069], ["Al", 0.737, 0.3882, 0.901], ["O", 0.5213, 0.2578, 0.5397], ["Al", 0.6342, 0.7303, 0.7425], ["Al", 0.3107, 0.5014, 0.8008], ["O", 0.5192, 0.4784, 0.5599], ["Al", 0.3022, 0.217, 0.7497], ["O", 0.2731, 0.0565, 0.6221], ["Al", 0.7583, 0.9756, 0.5715], ["O", 0.6468, 0.1274, 0.6898], ["O", 0.7525, 0.3939, 0.5311], ["Al", 0.7922, 0.8147, 0.6614], ["Al", 0.9729, 0.0361, 0.6543], ["O", 0.8757, 0.8729, 0.4407], ["O", 0.0966, 0.0644, 0.6897], ["Al", 0.1447, 0.7008, 0.5668], ["O", 0.9864, 0.6638, 0.8207], ["O", 0.0187, 0.0435, 0.4688], ["O", 0.8172, 0.6838, 0.8856], ["O", 0.3392, 0.6666, 0.8227], ["Al", 0.3767, 0.723, 0.8732], ["O", 0.3248, 0.8308, 0.7549], ["Ga", 0.1031, 0.3782, 0.5751], ["O", 0.5008, 0.6948, 0.7143], ["O", 0.1247, 0.1336, 0.9862], ["Al", 0.0457, 0.9333, 0.5595], ["Al", 0.9204, 0.3278, 0.8266], ["Al", 0.0636, 0.3625, 0.9063], ["O", 0.7415, 0.0087, 0.9465], ["O", 0.8083, 0.2572, 0.4667], ["O", 0.8675, 0.4284, 0.8683], ["Al", 0.1929, 0.9457, 0.7304], ["Al", 0.4422, 0.1358, 0.8173], ["O", 0.1015, 0.5345, 0.6598], ["O", 0.9012, 0.9926, 0.5533], ["Ga", 0.5582, 0.6428, 0.573], ["O", 0.1283, 0.0748, 0.5465], ["O", 0.7662, 0.8458, 0.6071], ["O", 0.22, 0.3169, 0.9049], ["Ga", 0.0141, 0.8378, 0.8051], ["Ga", 0.5481, 0.09, 0.5439], ["Al", 0.4699, 0.5897, 0.6696], ["Al", 0.4076, 0.3486, 0.6665], ["O", 0.6858, 0.234, 0.9021], ["O", 0.1846, 0.5826, 0.7752], ["O", 0.3012, 0.2571, 0.6942], ["O", 0.015, 0.3023, 0.5276], ["O", 0.694, 0.7464, 0.4716], ["O", 0.7111, 0.0632, 0.7614], ["O", 0.3614, 0.4615, 0.6294], ["Ga", 0.2755, 0.1202, 0.567], ["O", 0.8718, 0.1576, 0.6435], ["O", 0.6527, 0.0855, 0.5934], ["O", 0.2128, 0.4954, 0.9611], ["O", 0.0967, 0.823, 0.7541], ["Al", 0.492, 0.4081, 0.8505], ["Al", 0.0223, 0.5722, 0.7751], ["O", 0.3751, 0.3754, 0.9918], ["Al", 0.8553, 0.7115, 0.5915], ["Al", 0.9315, 0.5866, 0.8688], ["Al", 0.1564, 0.6223, 0.933], ["O", 0.7396, 0.6085, 0.575], ["O", 0.2205, 0.7402, 0.615], ["O", 0.4484, 0.9738, 0.8202], ["Al", 0.2904, 0.966, 0.8427], ["O", 0.9477, 0.4827, 0.4717], ["Al", 0.4287, 0.3555, 0.5828], ["O", 0.8864, 0.4226, 0.6858], ["O", 0.9363, 0.6089, 0.7309], ["O", 0.0639, 0.3072, 0.8506], ["O", 0.3164, 0.6338, 0.6791], ["Ga", 0.0826, 0.1644, 0.4996], ["Al", 0.9625, 0.5695, 0.6778], ["Al", 0.6226, 0.1908, 0.7422], ["O", 0.4692, 0.1891, 0.7634], ["O", 0.6813, 0.3401, 0.7474], ["O", 0.7534, 0.4629, 0.9482], ["O", 0.9877, 0.303, 0.9496], ["O", 0.6888, 0.8376, 0.7039], ["O", 0.6218, 0.1169, 0.4445], ["Al", 0.733, 0.9963, 0.711], ["O", 0.8905, 0.8713, 0.9846], ["Al", 0.2274, 0.288, 0.8461], ["Al", 0.3186, 0.4436, 0.9162], ["O", 0.3923, 0.0168, 0.5426], ["O", 0.4916, 0.7632, 0.5353], ["Al", 0.2116, 0.8983, 0.6313], ["O", 0.4935, 0.4464, 0.6998], ["Al", 0.3466, 0.8659, 0.5153], ["O", 0.2893, 0.7835, 0.473], ["O", 0.2222, 0.2152, 0.4743], ["O", 0.2423, 0.0741, 0.7575], ["Al", 0.6782, 0.0666, 0.9023], ["Al", 0.5929, 0.3936, 0.5175], ["Al", 0.5702, 0.4611, 0.7491], ["O", 0.9903, 0.7495, 0.5655], ["O", 0.2668, 0.8853, 0.6829], ["O", 0.5422, 0.7554, 0.8679], ["O", 0.5424, 0.6613, 0.6286], ["O", 0.3389, 0.8768, 0.8863], ["O", 0.1761, 0.8594, 0.8274], ["O", 0.2885, 0.1315, 0.8417], ["O", 0.0569, 0.9397, 0.6184], ["O", 0.4759, 0.4678, 0.7933], ["O", 0.1255, 0.6252, 0.4448], ["Al", 0.5808, 0.8819, 0.8308], ["Al", 0.7802, 0.4493, 0.5818], ["O", 0.9352, 0.4308, 0.7831], ["O", 0.2593, 0.3308, 0.7873], ["Al", 0.4184, 0.9433, 0.9312], ["O", 0.523, 0.2057, 0.9663], ["O", 0.6892, 0.9957, 0.8506], ["O", 0.508, 0.2468, 0.8484], ["O", 0.4918, 0.2675, 0.6285], ["O", 0.3736, 0.3688, 0.4407], ["O", 0.6541, 0.9609, 0.5287], ["Al", 0.5175, 0.2295, 0.9127], ["O", 0.1746, 0.5407, 0.5763], ["O", 0.4823, 0.9299, 0.4711], ["O", 0.6404, 0.8023, 0.7897], ["O", 0.5125, 0.0578, 0.9056], ["O", 0.4819, 0.8138, 0.9546], ["Al", 0.2306, 0.5795, 0.6341], ["O", 0.6881, 0.5734, 0.7449], ["O", 0.62, 0.6327, 0.9793], ["O", 0.3062, 0.6193, 0.9077], ["O", 0.2801, 0.2907, 0.5708], ["O", 0.8751, 0.681, 0.6484], ["O", 0.1978, 0.8453, 0.5451], ["O", 0.3235, 0.4351, 0.8519], ["O", 0.6327, 0.4856, 0.8662], ["O", 0.7326, 0.3497, 0.622], ["O", 0.828, 0.2059, 0.8202], ["Al", 0.794, 0.0559, 0.8115], ["Al", 0.233, 0.7459, 0.7884], ["Ga", 0.8213, 0.4586, 0.7384], ["Ga", 0.659, 0.2031, 0.6345], ["Ga", 0.9171, 0.3189, 0.6394], ["O", 0.9098, 0.955, 0.8072], ["O", 0.9381, 0.4365, 0.5948], ["O", 0.2994, 0.9985, 0.9596], ["O", 0.4675, 0.3861, 0.9094], ["Al", 0.8835, 0.3616, 0.498], ["O", 0.5605, 0.4749, 0.4731], ["Al", 0.5938, 0.8387, 0.4982], ["O", 0.0918, 0.2786, 0.6276], ["O", 0.0727, 0.7291, 0.9584], ["Ga", 0.1917, 0.1711, 0.6575]]}, "definitions": "The barrier for holes is the channel's valence edge less the insulator's, and that for electrons is the insulator's conduction edge less the channel's. By our own rule, the glass's valence edge passes over one filled level for every 20 anions, which in oxides usually puts it 0.2 to 0.7 eV under the highest, and with nitrogen can put it further. Its conduction edge passes over up to as many empty levels that are spread over fewer than ten atoms.", "run_times": ["r²SCAN and HSE06 on the channel's crystal in our DFT code (8 atoms): 26 s on 16 vCPUs (Intel Xeon).", "melt, quench and vibrations of the glass with PET-MAD, 6 runs (125 atoms): 2,874 to 4,564 s each on 4 vCPUs (AMD EPYC).", "r²SCAN relaxation of the glass in our DFT code, 6 runs (125 atoms): 117 to 201 s each on 16 vCPUs (AMD EPYC).", "levels of the glass in our DFT code, once with HSE06 and twice with dielectric-dependent PBE0, 6 runs (125 atoms): 174 to 413 s each on 16 vCPUs (AMD EPYC, Intel Xeon).", "melt and quench of the insulator on the channel with PET-MAD, 10 runs (239 atoms): 828 to 1,160 s each on 16 vCPUs (AMD EPYC, Intel Xeon).", "r²SCAN relaxation of the stack in our DFT code, 10 runs (239 atoms): 98 to 275 s each on 16 vCPUs (AMD EPYC, Intel Xeon)."]}